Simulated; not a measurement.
{"series": "A free film of a compound in the phase polar orthorhombic (Pca2₁) with (011) faces, 8 layers of cations thick, at +1.5% biaxial strain, with 1 × (OH⁻ added on the polarisation's positive face and H⁺ added on its negative one) in the cell", "what_changes": "the compound", "about": "These values are gathered from the members' own records, and the series may have further members that aren't given here. A pair of members is compared in the methods that have both. The methods disagree on it if two put it in opposite orders, each by more than any stated margin, and it's otherwise too close to tell if one is within that margin. Signs are counted likewise. A percentage is null where the mean size is within the margin. Agreement between methods doesn't show that they're right.", "quantities": [{"quantity": "the mean surface energy of its two faces, against free H2O at 0 K, in J/m²", "methods_and_checks": ["Single points, in VASP unless another code is named, on r²SCAN+rVV10 structures that the learned potential PET-MAD searched, at 0 K with static nuclei. One-shot HSE06 is HSE06's energy and levels on r²SCAN+rVV10's orbitals, without self-consistency. It hasn't been checked against measurements. A search with twice the effort, from another seed, found a lower form, by over 0.02 J/m², in 3 of 34 films with an ending or moved ions that keep their phase. The largest gain was 0.09 J/m², or 8% of their mean surface energy. The records give the forms so found, but a film with no such start may have missed as much."], "members": [{"member": "HfO2", "note": "The bare film that its change counts from is only metastable, 0.28 J/m² over one that has left the phase, in r²SCAN+rVV10.", "r²SCAN+rVV10": 1.482, "r²SCAN": 1.257, "PBEsol": 1.163, "LDA": 1.319, "one-shot HSE06": 1.153, "HSE06": 1.148}, {"member": "ZrO2", "r²SCAN+rVV10": 1.348, "r²SCAN": 1.142, "PBEsol": 1.063, "LDA": 1.218, "one-shot HSE06": 1.065, "HSE06": 1.063}, {"member": "Hf0.5Zr0.5O2", "note": "The bare film that its change counts from lies on another cut of the crystal, so that change includes rearranging the film from one cut to the other. The bare film that its change counts from is only metastable, 0.42 J/m² over one that has left the phase, in r²SCAN+rVV10.", "r²SCAN+rVV10": 1.403, "r²SCAN": 1.188, "PBEsol": 1.103, "LDA": 1.256, "one-shot HSE06": 1.101, "HSE06": 1.099}], "agreement": {"margin": 0.02, "all methods": {"on_each_member's_sign": {"agree": 3, "disagree": 0}, "on_each_pair's_order": {"agree": 3, "disagree": 0}}, "r²SCAN against r²SCAN+rVV10": {"on_each_member's_sign": {"agree": 3, "disagree": 0}, "on_each_pair's_order": {"agree": 3, "disagree": 0}, "mean_difference": -0.215, "mean_absolute_difference_as_percent_of_the_mean_size": 15.3, "mean_absolute_difference_in_changes_between_members_as_percent_of_their_mean_size": 14.2}, "PBEsol against r²SCAN+rVV10": {"on_each_member's_sign": {"agree": 3, "disagree": 0}, "on_each_pair's_order": {"agree": 3, "disagree": 0}, "mean_difference": -0.301, "mean_absolute_difference_as_percent_of_the_mean_size": 21.4, "mean_absolute_difference_in_changes_between_members_as_percent_of_their_mean_size": 25.4}, "LDA against r²SCAN+rVV10": {"on_each_member's_sign": {"agree": 3, "disagree": 0}, "on_each_pair's_order": {"agree": 3, "disagree": 0}, "mean_difference": -0.147, "mean_absolute_difference_as_percent_of_the_mean_size": 10.4, "mean_absolute_difference_in_changes_between_members_as_percent_of_their_mean_size": 24.6}, "one-shot HSE06 against r²SCAN+rVV10": {"on_each_member's_sign": {"agree": 3, "disagree": 0}, "on_each_pair's_order": {"agree": 3, "disagree": 0}, "mean_difference": -0.305, "mean_absolute_difference_as_percent_of_the_mean_size": 21.6, "mean_absolute_difference_in_changes_between_members_as_percent_of_their_mean_size": 34.3}, "HSE06 against r²SCAN+rVV10": {"on_each_member's_sign": {"agree": 3, "disagree": 0}, "on_each_pair's_order": {"agree": 3, "disagree": 0}, "mean_difference": -0.308, "mean_absolute_difference_as_percent_of_the_mean_size": 21.8, "mean_absolute_difference_in_changes_between_members_as_percent_of_their_mean_size": 36.6}}}, {"quantity": "the film's energy over the compound's usual crystal, against free H2O at 0 K, in meV per cation", "methods_and_checks": ["Single points, in VASP unless another code is named, on r²SCAN+rVV10 structures that the learned potential PET-MAD searched, at 0 K with static nuclei. One-shot HSE06 is HSE06's energy and levels on r²SCAN+rVV10's orbitals, without self-consistency. It hasn't been checked against measurements. A search with twice the effort, from another seed, found a lower form, by over 0.02 J/m², in 3 of 34 films with an ending or moved ions that keep their phase. The largest gain was 0.09 J/m², or 8% of their mean surface energy. The records give the forms so found, but a film with no such start may have missed as much."], "members": [{"member": "HfO2", "note": "The bare film that its change counts from is only metastable, 0.28 J/m² over one that has left the phase, in r²SCAN+rVV10.", "r²SCAN+rVV10": 505.6, "r²SCAN": 448.9, "PBEsol": 424.1, "LDA": 478.5, "one-shot HSE06": 431.2, "HSE06": 430.5}, {"member": "ZrO2", "r²SCAN+rVV10": 461.0, "r²SCAN": 407.7, "PBEsol": 396.8, "LDA": 449.1, "one-shot HSE06": 404.5, "HSE06": 404.0}, {"member": "Hf0.5Zr0.5O2", "note": "The bare film that its change counts from lies on another cut of the crystal, so that change includes rearranging the film from one cut to the other. The bare film that its change counts from is only metastable, 0.42 J/m² over one that has left the phase, in r²SCAN+rVV10.", "r²SCAN+rVV10": 478.5, "r²SCAN": 423.7, "PBEsol": 406.4, "LDA": 459.0, "one-shot HSE06": 414.6, "HSE06": 414.1}], "agreement": {"margin": 3.0, "all methods": {"on_each_member's_sign": {"agree": 3, "disagree": 0}, "on_each_pair's_order": {"agree": 3, "disagree": 0}}, "r²SCAN against r²SCAN+rVV10": {"on_each_member's_sign": {"agree": 3, "disagree": 0}, "on_each_pair's_order": {"agree": 3, "disagree": 0}, "mean_difference": -54.9, "mean_absolute_difference_as_percent_of_the_mean_size": 11.4, "mean_absolute_difference_in_changes_between_members_as_percent_of_their_mean_size": 7.6}, "PBEsol against r²SCAN+rVV10": {"on_each_member's_sign": {"agree": 3, "disagree": 0}, "on_each_pair's_order": {"agree": 3, "disagree": 0}, "mean_difference": -72.6, "mean_absolute_difference_as_percent_of_the_mean_size": 15.1, "mean_absolute_difference_in_changes_between_members_as_percent_of_their_mean_size": 38.8}, "LDA against r²SCAN+rVV10": {"on_each_member's_sign": {"agree": 3, "disagree": 0}, "on_each_pair's_order": {"agree": 3, "disagree": 0}, "mean_difference": -19.5, "mean_absolute_difference_as_percent_of_the_mean_size": 4.0, "mean_absolute_difference_in_changes_between_members_as_percent_of_their_mean_size": 34.1}, "one-shot HSE06 against r²SCAN+rVV10": {"on_each_member's_sign": {"agree": 3, "disagree": 0}, "on_each_pair's_order": {"agree": 3, "disagree": 0}, "mean_difference": -64.9, "mean_absolute_difference_as_percent_of_the_mean_size": 13.5, "mean_absolute_difference_in_changes_between_members_as_percent_of_their_mean_size": 40.1}, "HSE06 against r²SCAN+rVV10": {"on_each_member's_sign": {"agree": 3, "disagree": 0}, "on_each_pair's_order": {"agree": 3, "disagree": 0}, "mean_difference": -65.5, "mean_absolute_difference_as_percent_of_the_mean_size": 13.6, "mean_absolute_difference_in_changes_between_members_as_percent_of_their_mean_size": 40.6}}}, {"quantity": "the film's gap, in eV", "methods_and_checks": ["Single points, in VASP unless another code is named, on r²SCAN+rVV10 structures that the learned potential PET-MAD searched, at 0 K with static nuclei. One-shot HSE06 is HSE06's energy and levels on r²SCAN+rVV10's orbitals, without self-consistency. The crystals' ionisation energies in HSE06, one-shot or self-consistent, against 9 from photoemission on oxides and GaN: 7% off on average (our mark is 10%), and 3 are too large in size; the changes between them are 71% off (mark 50%), and 24 of 27 go the right way. This missed our marks. A search with twice the effort, from another seed, found a lower form, by over 0.02 J/m², in 3 of 34 films with an ending or moved ions that keep their phase. The largest gain was 0.09 J/m², or 8% of their mean surface energy. The records give the forms so found, but a film with no such start may have missed as much. With hydrogen on the faces, the levels depend on which of several nearly tied arrangements is lowest. In 33 of our first 94 watered films with several forms, those within 0.1 eV of each other differed by over 0.5 eV in the vacuum's step, and by up to 1.9 eV, or 30% of an ionisation energy. One-shot gaps are wider than self-consistent ones by 10% in TiO2, 32% in CeO2, and within 5% of them in our other compounds that had both."], "members": [{"member": "HfO2", "note": "The bare film that its change counts from is only metastable, 0.28 J/m² over one that has left the phase, in r²SCAN+rVV10.", "r²SCAN+rVV10": 3.9, "one-shot HSE06": 4.94, "HSE06": 4.69}, {"member": "ZrO2", "r²SCAN+rVV10": 3.66, "one-shot HSE06": 4.85, "HSE06": 4.62}, {"member": "Hf0.5Zr0.5O2", "note": "The bare film that its change counts from lies on another cut of the crystal, so that change includes rearranging the film from one cut to the other. The bare film that its change counts from is only metastable, 0.42 J/m² over one that has left the phase, in r²SCAN+rVV10.", "r²SCAN+rVV10": 3.81, "one-shot HSE06": 4.99, "HSE06": 4.76}], "agreement": {"margin": 0.05, "all methods": {"on_each_member's_sign": {"agree": 3, "disagree": 0}, "on_each_pair's_order": {"agree": 2, "disagree": 1}}, "one-shot HSE06 against r²SCAN+rVV10": {"on_each_member's_sign": {"agree": 3, "disagree": 0}, "on_each_pair's_order": {"agree": 2, "disagree": 0, "too_close_to_tell": 1}, "mean_difference": 1.14, "mean_absolute_difference_as_percent_of_the_mean_size": 30.0, "mean_absolute_difference_in_changes_between_members_as_percent_of_their_mean_size": 62.5}, "HSE06 against r²SCAN+rVV10": {"on_each_member's_sign": {"agree": 3, "disagree": 0}, "on_each_pair's_order": {"agree": 2, "disagree": 1}, "mean_difference": 0.9, "mean_absolute_difference_as_percent_of_the_mean_size": 23.7, "mean_absolute_difference_in_changes_between_members_as_percent_of_their_mean_size": 70.8}}}, {"quantity": "the crystal's ionisation energy through the film's faces, as their mean, in eV", "methods_and_checks": ["Single points, in VASP unless another code is named, on r²SCAN+rVV10 structures that the learned potential PET-MAD searched, at 0 K with static nuclei. One-shot HSE06 is HSE06's energy and levels on r²SCAN+rVV10's orbitals, without self-consistency. The crystals' ionisation energies in HSE06, one-shot or self-consistent, against 9 from photoemission on oxides and GaN: 7% off on average (our mark is 10%), and 3 are too large in size; the changes between them are 71% off (mark 50%), and 24 of 27 go the right way. This missed our marks. A search with twice the effort, from another seed, found a lower form, by over 0.02 J/m², in 3 of 34 films with an ending or moved ions that keep their phase. The largest gain was 0.09 J/m², or 8% of their mean surface energy. The records give the forms so found, but a film with no such start may have missed as much. With hydrogen on the faces, the levels depend on which of several nearly tied arrangements is lowest. In 33 of our first 94 watered films with several forms, those within 0.1 eV of each other differed by over 0.5 eV in the vacuum's step, and by up to 1.9 eV, or 30% of an ionisation energy. One-shot gaps are wider than self-consistent ones by 10% in TiO2, 32% in CeO2, and within 5% of them in our other compounds that had both."], "members": [{"member": "HfO2", "note": "The bare film that its change counts from is only metastable, 0.28 J/m² over one that has left the phase, in r²SCAN+rVV10.", "r²SCAN+rVV10": 6.76, "one-shot HSE06": 7.52, "HSE06": 7.5}, {"member": "ZrO2", "r²SCAN+rVV10": 6.63, "one-shot HSE06": 7.37, "HSE06": 7.36}, {"member": "Hf0.5Zr0.5O2", "note": "The bare film that its change counts from lies on another cut of the crystal, so that change includes rearranging the film from one cut to the other. The bare film that its change counts from is only metastable, 0.42 J/m² over one that has left the phase, in r²SCAN+rVV10.", "r²SCAN+rVV10": 6.71, "one-shot HSE06": 7.46, "HSE06": 7.45}], "agreement": {"margin": 0.05, "all methods": {"on_each_member's_sign": {"agree": 3, "disagree": 0}, "on_each_pair's_order": {"agree": 2, "disagree": 0, "too_close_to_tell": 1}}, "one-shot HSE06 against r²SCAN+rVV10": {"on_each_member's_sign": {"agree": 3, "disagree": 0}, "on_each_pair's_order": {"agree": 2, "disagree": 0, "too_close_to_tell": 1}, "mean_difference": 0.75, "mean_absolute_difference_as_percent_of_the_mean_size": 11.2, "mean_absolute_difference_in_changes_between_members_as_percent_of_their_mean_size": 15.4}, "HSE06 against r²SCAN+rVV10": {"on_each_member's_sign": {"agree": 3, "disagree": 0}, "on_each_pair's_order": {"agree": 2, "disagree": 0, "too_close_to_tell": 1}, "mean_difference": 0.737, "mean_absolute_difference_as_percent_of_the_mean_size": 11.0, "mean_absolute_difference_in_changes_between_members_as_percent_of_their_mean_size": 7.7}}}, {"quantity": "the energy of the change from the bare film, against free H2O at 0 K, in eV for each pair of charges", "methods_and_checks": ["Single points, in VASP unless another code is named, on r²SCAN+rVV10 structures that the learned potential PET-MAD searched, at 0 K with static nuclei. One-shot HSE06 is HSE06's energy and levels on r²SCAN+rVV10's orbitals, without self-consistency. It hasn't been checked against measurements. A search with twice the effort, from another seed, found a lower form, by over 0.02 J/m², in 3 of 34 films with an ending or moved ions that keep their phase. The largest gain was 0.09 J/m², or 8% of their mean surface energy. The records give the forms so found, but a film with no such start may have missed as much."], "members": [{"member": "HfO2", "note": "The bare film that its change counts from is only metastable, 0.28 J/m² over one that has left the phase, in r²SCAN+rVV10.", "r²SCAN+rVV10": -2.883, "r²SCAN": -2.703, "PBEsol": -2.541, "LDA": -2.837, "one-shot HSE06": -2.448, "HSE06": -2.435}, {"member": "Hf0.5Zr0.5O2", "note": "The bare film that its change counts from lies on another cut of the crystal, so that change includes rearranging the film from one cut to the other. The bare film that its change counts from is only metastable, 0.42 J/m² over one that has left the phase, in r²SCAN+rVV10.", "r²SCAN+rVV10": -3.441, "r²SCAN": -3.263, "PBEsol": -3.139, "LDA": -3.552, "one-shot HSE06": -3.01, "HSE06": -2.992}], "agreement": {"margin": 0.03, "all methods": {"on_each_member's_sign": {"agree": 2, "disagree": 0}, "on_each_pair's_order": {"agree": 1, "disagree": 0}}, "r²SCAN against r²SCAN+rVV10": {"on_each_member's_sign": {"agree": 2, "disagree": 0}, "on_each_pair's_order": {"agree": 1, "disagree": 0}, "mean_difference": 0.179, "mean_absolute_difference_as_percent_of_the_mean_size": 5.7, "mean_absolute_difference_in_changes_between_members_as_percent_of_their_mean_size": 0.4}, "PBEsol against r²SCAN+rVV10": {"on_each_member's_sign": {"agree": 2, "disagree": 0}, "on_each_pair's_order": {"agree": 1, "disagree": 0}, "mean_difference": 0.322, "mean_absolute_difference_as_percent_of_the_mean_size": 10.2, "mean_absolute_difference_in_changes_between_members_as_percent_of_their_mean_size": 7.2}, "LDA against r²SCAN+rVV10": {"on_each_member's_sign": {"agree": 2, "disagree": 0}, "on_each_pair's_order": {"agree": 1, "disagree": 0}, "mean_difference": -0.0325, "mean_absolute_difference_as_percent_of_the_mean_size": 2.5, "mean_absolute_difference_in_changes_between_members_as_percent_of_their_mean_size": 28.1}, "one-shot HSE06 against r²SCAN+rVV10": {"on_each_member's_sign": {"agree": 2, "disagree": 0}, "on_each_pair's_order": {"agree": 1, "disagree": 0}, "mean_difference": 0.433, "mean_absolute_difference_as_percent_of_the_mean_size": 13.7, "mean_absolute_difference_in_changes_between_members_as_percent_of_their_mean_size": 0.7}, "HSE06 against r²SCAN+rVV10": {"on_each_member's_sign": {"agree": 2, "disagree": 0}, "on_each_pair's_order": {"agree": 1, "disagree": 0}, "mean_difference": 0.448, "mean_absolute_difference_as_percent_of_the_mean_size": 14.2, "mean_absolute_difference_in_changes_between_members_as_percent_of_their_mean_size": 0.2}}}, {"quantity": "the mean surface stress, in N/m", "methods_and_checks": ["Single points, in VASP unless another code is named, on r²SCAN+rVV10 structures that the learned potential PET-MAD searched, at 0 K with static nuclei. One-shot HSE06 is HSE06's energy and levels on r²SCAN+rVV10's orbitals, without self-consistency. It hasn't been checked against measurements. A search with twice the effort, from another seed, found a lower form, by over 0.02 J/m², in 3 of 34 films with an ending or moved ions that keep their phase. The largest gain was 0.09 J/m², or 8% of their mean surface energy. The records give the forms so found, but a film with no such start may have missed as much."], "members": [{"member": "HfO2", "note": "The bare film that its change counts from is only metastable, 0.28 J/m² over one that has left the phase, in r²SCAN+rVV10.", "r²SCAN+rVV10": 1.7}, {"member": "ZrO2", "r²SCAN+rVV10": 1.59}, {"member": "Hf0.5Zr0.5O2", "note": "The bare film that its change counts from lies on another cut of the crystal, so that change includes rearranging the film from one cut to the other. The bare film that its change counts from is only metastable, 0.42 J/m² over one that has left the phase, in r²SCAN+rVV10.", "r²SCAN+rVV10": 1.6}]}, {"quantity": "the vacuum's level beside the polarisation's negative face, over that beside its positive one, in eV", "methods_and_checks": ["Single points, in VASP unless another code is named, on r²SCAN+rVV10 structures that the learned potential PET-MAD searched, at 0 K with static nuclei. One-shot HSE06 is HSE06's energy and levels on r²SCAN+rVV10's orbitals, without self-consistency. It hasn't been checked against measurements. A search with twice the effort, from another seed, found a lower form, by over 0.02 J/m², in 3 of 34 films with an ending or moved ions that keep their phase. The largest gain was 0.09 J/m², or 8% of their mean surface energy. The records give the forms so found, but a film with no such start may have missed as much. With hydrogen on the faces, the levels depend on which of several nearly tied arrangements is lowest. In 33 of our first 94 watered films with several forms, those within 0.1 eV of each other differed by over 0.5 eV in the vacuum's step, and by up to 1.9 eV, or 30% of an ionisation energy."], "members": [{"member": "HfO2", "note": "The bare film that its change counts from is only metastable, 0.28 J/m² over one that has left the phase, in r²SCAN+rVV10.", "r²SCAN+rVV10": -1.56, "r²SCAN": -1.58, "PBEsol": -1.41, "LDA": -1.35}, {"member": "ZrO2", "r²SCAN+rVV10": -1.38, "r²SCAN": -1.42, "PBEsol": -1.23, "LDA": -1.2}, {"member": "Hf0.5Zr0.5O2", "note": "The bare film that its change counts from lies on another cut of the crystal, so that change includes rearranging the film from one cut to the other. The bare film that its change counts from is only metastable, 0.42 J/m² over one that has left the phase, in r²SCAN+rVV10.", "r²SCAN+rVV10": -1.49, "r²SCAN": -1.51, "PBEsol": -1.34, "LDA": -1.3}], "agreement": {"margin": 0.05, "all methods": {"on_each_member's_sign": {"agree": 3, "disagree": 0}, "on_each_pair's_order": {"agree": 2, "disagree": 0, "too_close_to_tell": 1}}, "r²SCAN against r²SCAN+rVV10": {"on_each_member's_sign": {"agree": 3, "disagree": 0}, "on_each_pair's_order": {"agree": 3, "disagree": 0}, "mean_difference": -0.0267, "mean_absolute_difference_as_percent_of_the_mean_size": 1.8, "mean_absolute_difference_in_changes_between_members_as_percent_of_their_mean_size": 11.1}, "PBEsol against r²SCAN+rVV10": {"on_each_member's_sign": {"agree": 3, "disagree": 0}, "on_each_pair's_order": {"agree": 3, "disagree": 0}, "mean_difference": 0.15, "mean_absolute_difference_as_percent_of_the_mean_size": 10.2, "mean_absolute_difference_in_changes_between_members_as_percent_of_their_mean_size": 0.0}, "LDA against r²SCAN+rVV10": {"on_each_member's_sign": {"agree": 3, "disagree": 0}, "on_each_pair's_order": {"agree": 2, "disagree": 0, "too_close_to_tell": 1}, "mean_difference": 0.193, "mean_absolute_difference_as_percent_of_the_mean_size": 13.1, "mean_absolute_difference_in_changes_between_members_as_percent_of_their_mean_size": 16.7}}}, {"quantity": "the polar shift in the film's middle, as a percentage of the crystal's", "methods_and_checks": ["Single points, in VASP unless another code is named, on r²SCAN+rVV10 structures that the learned potential PET-MAD searched, at 0 K with static nuclei. One-shot HSE06 is HSE06's energy and levels on r²SCAN+rVV10's orbitals, without self-consistency. It hasn't been checked against measurements. A search with twice the effort, from another seed, found a lower form, by over 0.02 J/m², in 3 of 34 films with an ending or moved ions that keep their phase. The largest gain was 0.09 J/m², or 8% of their mean surface energy. The records give the forms so found, but a film with no such start may have missed as much. With hydrogen on the faces, the levels depend on which of several nearly tied arrangements is lowest. In 33 of our first 94 watered films with several forms, those within 0.1 eV of each other differed by over 0.5 eV in the vacuum's step, and by up to 1.9 eV, or 30% of an ionisation energy."], "members": [{"member": "HfO2", "note": "The bare film that its change counts from is only metastable, 0.28 J/m² over one that has left the phase, in r²SCAN+rVV10.", "r²SCAN+rVV10": 108.0}, {"member": "ZrO2", "r²SCAN+rVV10": 109.0}, {"member": "Hf0.5Zr0.5O2", "note": "The bare film that its change counts from lies on another cut of the crystal, so that change includes rearranging the film from one cut to the other. The bare film that its change counts from is only metastable, 0.42 J/m² over one that has left the phase, in r²SCAN+rVV10.", "r²SCAN+rVV10": 107.0}]}]}